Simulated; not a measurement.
{"formula": "CuMgP2O7", "space_group": "P-1", "property": "magnetic ground state among collinear orders", "method": {"name": "r²SCAN+U (U = 3 eV on Cu)", "program": "dft", "known_error": "It can choose the wrong order, or give one to a crystal that really has none, and on three antiferromagnets of divalent Cu in our tests, r²SCAN with a U made the strongest coupling 1.3 to 1.9 times the measured one. Its competing phases and elements may have used any of our builds. Put on one zero, their energies agreed within 0.13 meV per atom in nine of ten, but about one magnetic run in fifty ended in another state."}, "notes": ["The moments are spins alone, and a site's is that within a sphere whose radius is about 0.4 of its atom's shortest bond.", "A label such as O2 counts that element's sites, in the structure's order.", "In our tests on ten oxides and oxychlorides of divalent Cu, the gap in r²SCAN with a U missed measured ones by 0.4 eV on average, and was from 1.0 too narrow to 0.4 too wide."], "caution": "Some of these results are doubtful; see the notes after them.", "structure": {"cell": {"a": 6.111, "b": 6.265, "c": 7.138, "alpha": 69.35, "beta": 76.2, "gamma": 80.93}, "sites": [["Cu", "2i", 0.1645, 0.0918, 0.2785], ["Mg", "2i", 0.4428, 0.2841, 0.6961], ["P", "2i", 0.1022, 0.6395, 0.173], ["P", "2i", 0.3389, 0.79, 0.7338], ["O", "2i", 0.1296, 0.2514, 0.8613], ["O", "2i", 0.1095, 0.3935, 0.3087], ["O", "2i", 0.1501, 0.9494, 0.6433], ["O", "2i", 0.2395, 0.7851, 0.231], ["O", "2i", 0.2487, 0.6239, 0.9548], ["O", "2i", 0.4496, 0.6299, 0.6141], ["O", "2i", 0.5075, 0.9367, 0.7506]], "relaxed_in": "r²SCAN+U (U = 3 eV on Cu)", "starting_structure": "a calculated one from the Alexandria database"}, "values": {"magnetic_order": "antiferromagnetic", "kind_of_order_is_decided_in_this_method": true, "net_moment_μB_per_formula_unit": 0.0, "site_moments_μB": {"Cu": [0.76, -0.76], "O2": [0.04, -0.04], "O3": [0.04, -0.04], "O4": [0.04, -0.04], "O7": [0.03, -0.03]}, "list_of_orders": [{"order": "the ground state's order (spins opposed in all of the Cu–Cu pairs at 3.24 Å, none at 5.28 Å, all at 5.38 Å and none at 5.68 Å)", "energy_meV_per_magnetic_atom": -4.0}, {"order": "spins opposed in all of the Cu–Cu pairs at 3.24 Å, all at 5.28 Å, none at 5.38 Å and all at 5.68 Å", "energy_meV_per_magnetic_atom": -3.9}, {"order": "spins opposed in none of the Cu–Cu pairs at 3.24 Å, none at 5.28 Å, all at 5.38 Å and none at 5.68 Å", "energy_meV_per_magnetic_atom": -3.9}, {"order": "spins opposed in none of the Cu–Cu pairs at 3.24 Å, all at 5.28 Å, none at 5.38 Å and all at 5.68 Å", "energy_meV_per_magnetic_atom": -3.9}, {"order": "parallel spins", "energy_meV_per_magnetic_atom": 0}]}, "ground_state": {"method": "r²SCAN+U", "program": "dft", "energy_above_hull_meV_per_atom": 28}, "notes_on_the_results": {"notes": ["By their coarse meshes of k-points, the list's energies can be several meV off.", "The crystal lies 28 meV per atom above another structure of this formula, one from the Materials Project in space group P-1 too but with its atoms arranged differently.", "Spins are opposed in all of the Cu–Cu pairs at 3.24 Å. The spins form alternating (−1 1 2) layers, 2.7 Å apart.", "This is the lowest state found from 17 collinear starts. The list's distances and energies, per Cu, are from rougher runs with fewer k-points, on the structure relaxed from parallel spins. With the full k-points, and relaxed only where that promised a gain, this state lies 4.0 meV per Cu below parallel spins. Relaxing this order promised next to no gain, so its structure is the one to which the parallel start relaxed. The list leaves out further states, from −3.0 up.", "The electrons with a U may settle in several states, and this is the lowest that a search found in this cell."]}}